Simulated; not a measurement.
{"formula": "Sc2MgZn8", "space_group": "Immm", "property": "electric field gradients and quadrupole couplings", "method": {"name": "r²SCAN", "program": "dft", "known_error": "In our tests on 74 crystals, 83 quadrupole couplings of various elements lay typically 10% from the measured ones, and within 25% four times in five, though small ones can be far off."}, "notes": ["The gradients are for atoms at rest. Vzz is the tensor's principal value of largest size. A coupling is the size of eQVzz/h, for the isotope's tabulated quadrupole moment Q (Stone, IAEA, INDC(NDS)-0833, 2021). A site's number counts its element's sites in the structure's order."], "caution": "Some of these results are doubtful; see the notes after them.", "values": {"sites": {"Sc": {"Vzz_1e21_V_per_m2": 1.12, "asymmetry": 0.52, "Vzz_axis": "along a", "isotope": "45Sc", "quadrupole_coupling_size_MHz": 5.97, "highest_NQR_line_MHz": 1.24}, "Mg": {"Vzz_1e21_V_per_m2": 0.69, "asymmetry": 0.43, "isotope": "25Mg", "quadrupole_coupling_size_MHz": 3.3, "highest_NQR_line_MHz": 0.957}, "Zn1": {"Vzz_1e21_V_per_m2": 3.75, "asymmetry": 0.86, "isotope": "67Zn", "quadrupole_coupling_size_MHz": 11.1, "highest_NQR_line_MHz": 2.99}, "Zn2": {"Vzz_1e21_V_per_m2": -2.02, "asymmetry": 0.57, "isotope": "67Zn", "quadrupole_coupling_size_MHz": 5.97, "highest_NQR_line_MHz": 1.69}, "Zn3": {"Vzz_1e21_V_per_m2": 2.59, "asymmetry": 0.8, "isotope": "67Zn", "quadrupole_coupling_size_MHz": 7.65, "highest_NQR_line_MHz": 2.09}}}, "structure": {"cell": {"a": 4.631, "b": 5.581, "c": 14.113}, "sites": [["Sc", "4i", 0, 0, 0.3097], ["Mg", "2b", 0, 0.5, 0.5], ["Zn", "4f", 0.2507, 0.5, 0], ["Zn", "4j", 0.5, 0, 0.1963], ["Zn", "8l", 0, 0.2301, 0.1297]], "relaxed_in": "r²SCAN", "starting_structure": "a calculated one from the Alexandria database"}, "ground_state": {"method": "r²SCAN", "program": "dft", "energy_above_hull_meV_per_atom": 102, "magnetic_order": "none"}, "notes_on_the_results": {"notes": ["At Mg, Zn1, Zn2 and Zn3, a coarser mesh of k-points may change the gradient by up to a quarter, or by 0.04 × 10²¹ V/m² where it is small.", "Where the asymmetry is near 1, Vzz's sign and axis say little."]}, "run_times": {"this_property": ["r²SCAN single point with electric field gradients (11 atoms, 1,125 k-points): 10 s on 16 vCPUs (AMD EPYC).", "r²SCAN single point with electric field gradients (11 atoms, 480 k-points): 62 s on 4 vCPUs (Intel Xeon).", "Together these used 6.8 vCPU-minutes."]}}